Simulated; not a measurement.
{"formula": "KCu3O2(AsO4)2", "space_group": "C2/m", "property": "band gap", "method": {"name": "HSE06, without phonons or spin–orbit coupling", "program": "dft", "known_error": "In our tests on nine magnetic oxides of copper, HSE06's gap was always wider than the measured one, by 1.4 eV on average."}, "notes": ["The least direct gap is taken within one spin.", "HSE06 can hold up moments and open a false gap in a compound of more than divalent copper that is really a metal.", "Coordinates of k are in the reciprocal axes of the conventional cell.", "The remaining notes are on the crystal's structure and ground state.", "r²SCAN can choose the wrong magnetic order, or give one to a crystal that really has none."], "caution": "The crystal's structure or ground state is in some doubt; see the notes after the results.", "values": {"band_gap_eV": 1.89, "gap_type": "indirect", "valence_top_at": "Γ", "conduction_bottom_at": "zone-boundary point k = (1, 0, 0)", "least_direct_gap_eV": 2.17, "least_direct_gap_at": "zone-boundary point k = (1, 0, 0)", "sizes_of_the_largest_moments_within_atomic_spheres_μB": {"Cu": 0.74, "O": 0.41}}, "structure": {"cell": {"a": 9.906, "b": 5.949, "c": 7.931, "beta": 115.65}, "sites": [["K", "2a", 0, 0, 0], ["Cu", "2c", 0, 0, 0.5], ["Cu", "4f", 0.25, 0.25, 0.5], ["As", "4i", 0.4429, 0, 0.238], ["O", "4i", 0.2073, 0, 0.5988], ["O", "4i", 0.2939, 0, 0.282], ["O", "4i", 0.3894, 0, 0.0045], ["O", "8j", 0.0467, 0.2596, 0.3349]], "relaxed_in": "r²SCAN", "starting_structure": "a calculated one from the Materials Project"}, "ground_state": {"method": "r²SCAN", "program": "dft", "energy_above_hull_meV_per_atom": 104, "band_gap_eV": 0.23, "magnetic_order": "ferromagnetic", "kind_of_order_is_decided_in_this_method": false}, "notes_on_the_results": {"notes": ["Both edges belong to the majority spin.", "The remaining notes are on the crystal's structure and ground state.", "Started from a learned potential's guess instead, DFT relaxes the crystal into another form, with space group C2/m and 13.32 Å³ per atom, which is 8 meV per atom lower.", "Another structure of this formula, one from the Materials Project in space group C2/m too but with its atoms arranged differently, lies 8 meV per atom below the crystal."]}, "run_times": {"this_property": ["HSE06 single point with band energies, 2 runs (16 atoms, 45 k-points, spin-polarised): 76 s (bands at 5 k-points) and 83 s (bands at 6 k-points) on 16 vCPUs (AMD EPYC)."]}}